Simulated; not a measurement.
{"material": "amorphous Al₆₆Hf₃₄ oxide", "family": "amorphous high-κ oxides", "design": {"base": "Al", "second": "Hf", "second_percent": 34, "third": null, "third_percent": 0, "fourth": null, "fourth_percent": 0, "nitrogen": 0}, "nominal_atomic_percent": {"Al": 24.72, "Hf": 12.73, "O": 62.55}, "method": "One cell of this glass, which learned potentials quenched from the melt and DFT then relaxed. One cell's values scatter about the glass's. Springs kept the hot anions from pairing. So fast a quench leaves more disorder than a real glass has, and the composition may really crystallise or unmix. VASP then calculated the cells in r²SCAN+rVV10 at one k-point, without spin. A cell counts as relaxed if no force is over 0.15 eV/Å. A learned potential proposes how the ions follow a strain or a field, and directions in which it slides are pinned. That can leave one cell's modulus a fifth too high. The moduli are Voigt's averages, an upper bound. Neighbours are counted within 1.32 times the cation's usual distance to its three nearest anions, and their means are over the cations. The mean bond length averages each kind of bond's median. The formation energy is from the elements' crystals and molecules, whose runs had their own cutoff and k-meshes, with no correction. The electrons' responses are plain r²SCAN's. The spectrum is of independent electrons on a finer mesh, with the empty bands raised by HSE06's shift. Tauc's line is fitted where α is 30,000 to 200,000 per cm, and no gap is given where it ends well below the cells' lowest transitions. The index is at 633 nm, from ε∞ in a finite field, with that spectrum's dispersion.", "check_against_measurements": {"summary": "Against measurements on dense films and bulk glasses of oxides and oxynitrides, this method's mean error, and its root-mean-square error in a change, were: density 1% low and 5% (45 cases); Young's modulus 18% low and 21% (29 cases); index 1% high and 3% (34 cases); dielectric constant κ 3% low and 37% (76 cases); Tauc gap 13% low and 23% (31 cases, and 1 with no value). Over amorphous materials of all sorts, they were 1% high and 2% for 50 bond lengths, and 1% high and 13% for 53 coordination numbers. No formation energy or thermal conductivity was compared.", "properties": {"density": {"bar": "met", "least_change_taken_as_resolved": "12%"}, "Young's modulus": {"bar": "missed, with an error in a change of 21% (23% among films), against a bar of 11% and 64% for predicting no change", "least_change_taken_as_resolved": "26%"}, "refractive index": {"bar": "missed, with an error in a change of 4.1% among films, against a bar of 3.5% and 19% for predicting no change", "least_change_taken_as_resolved": "7%"}, "dielectric constant κ": {"bar": "missed, with an error in a change of 37% (45% among films), against a bar of 15% and 90% for predicting no change", "least_change_taken_as_resolved": "57%"}, "Tauc gap": {"bar": "missed, with an error in a change of 23%, against a bar of 9% and 39% for predicting no change", "least_change_taken_as_resolved": "26%"}, "mean bond length": {"bar": "missed, with an error in a change of 2.7% among films, against a bar of 2% and 22% for predicting no change", "least_change_taken_as_resolved": "4%"}, "mean coordination number": {"bar": "missed, with an error in a change of 13% (15% among films), against a bar of 10% and 69% for predicting no change", "least_change_taken_as_resolved": "17%"}}}, "atoms_in_the_cell": {"Al": 24, "Hf": 13, "O": 62}, "density_g_per_cm3": 5.874, "youngs_modulus_gpa": 159.042, "mean_coordination": 5.243, "mean_bond_length_angstrom": 1.936, "formation_energy_ev_per_atom": -3.415, "static_dielectric_constant": 11.571, "refractive_index": 1.847, "tauc_gap_ev": 5.772, "bulk_modulus_gpa": 137.81, "shear_modulus_gpa": 60.812, "electronic_dielectric_constant": 3.34, "hse06_gap_between_levels_at_gamma_ev": 5.352, "failures": [], "structure_from_the_learned_potential": {"cubic_cell_side_angstrom": 10.439, "positions_angstrom": {"Al": [[9.571, 10.035, 0.407], [10.13, 6.833, 8.295], [8.637, 5.103, 4.747], [8.298, 1.613, 9.694], [2.181, 4.178, 1.613], [7.027, 9.5, 4.896], [9.525, 8.126, 3.805], [9.568, 9.497, 6.404], [4.516, 8.661, 5.693], [4.465, 10.193, 2.79], [8.18, 2.043, 6.273], [0.505, 6.021, 3.654], [5.378, 1.484, 5.176], [1.817, 8.849, 7.587], [4.563, 4.945, 7.813], [0.271, 1.172, 7.987], [1.02, 3.09, 10.098], [6.089, 2.266, 8.21], [2.156, 6.48, 9.672], [2.24, 1.146, 5.829], [0.133, 3.233, 4.515], [4.427, 8.051, 9.047], [1.844, 9.087, 4.546], [9.48, 7.138, 0.666]], "Hf": [[6.844, 7.198, 6.968], [6.549, 9.546, 0.186], [3.17, 3.854, 4.889], [8.108, 4.61, 8.997], [3.204, 6.998, 2.808], [5.086, 5.864, 0.606], [8.602, 0.812, 2.972], [3.849, 1.02, 10.135], [1.489, 1.29, 2.27], [5.771, 5.763, 4.45], [5.511, 2.974, 2.219], [8.464, 4.226, 1.814], [1.129, 4.434, 7.143]], "O": [[0.01, 10.332, 1.868], [7.577, 2.535, 2.557], [10.22, 1.786, 3.551], [9.769, 5.019, 7.96], [6.075, 4.204, 8.553], [7.706, 0.852, 4.818], [0.699, 2.81, 8.399], [9.481, 0.799, 6.776], [5.148, 1.278, 3.418], [7.453, 5.183, 3.384], [8.59, 8.606, 0.209], [3.661, 5.813, 4.411], [2.009, 0.377, 4.253], [9.056, 3.443, 5.505], [4.038, 6.052, 9.102], [6.494, 4.424, 1.026], [2.646, 8.251, 8.973], [0.371, 7.098, 9.969], [1.447, 6.274, 7.872], [1.676, 0.268, 7.352], [9.605, 6.629, 4.793], [3.149, 4.239, 6.995], [7.42, 5.626, 5.87], [3.755, 1.968, 5.66], [5.431, 10.164, 5.444], [0.001, 9.253, 4.901], [5.13, 8.298, 7.421], [2.741, 8.743, 6.084], [0.626, 3.135, 1.382], [5.219, 6.522, 2.501], [6.818, 0.81, 9.163], [7.947, 8.858, 6.306], [9.848, 7.157, 2.357], [3.131, 0.223, 1.752], [1.478, 7.59, 3.776], [8.129, 2.658, 8.11], [5.829, 9.507, 1.941], [9.858, 0.627, 9.447], [1.252, 2.592, 5.808], [1.745, 5.58, 2.482], [9.859, 4.504, 3.367], [5.904, 7.555, 10.103], [3.736, 8.831, 3.79], [5.141, 3.756, 4.197], [8.155, 9.213, 3.5], [8.133, 0.567, 0.88], [0.045, 8.512, 7.571], [1.143, 4.839, 5.089], [5.194, 5.91, 6.529], [4.682, 9.698, 9.755], [6.371, 2.197, 6.45], [8.217, 6.788, 8.363], [3.976, 4.184, 1.393], [8.656, 5.635, 0.331], [6.027, 7.829, 4.972], [3.219, 6.924, 0.791], [1.95, 1.616, 0.05], [4.386, 2.068, 8.591], [8.73, 3.181, 10.416], [5.292, 1.67, 0.802], [2.367, 3.008, 3.19], [1.846, 4.655, 10.204]]}}, "structure_relaxed_by_dft": {"cubic_cell_side_angstrom": 10.383, "positions_angstrom": {"Al": [[9.522, 9.947, 0.392], [10.057, 6.796, 8.248], [8.615, 5.079, 4.741], [8.289, 1.576, 9.594], [2.157, 4.124, 1.54], [6.961, 9.435, 4.844], [9.515, 8.068, 3.784], [9.496, 9.45, 6.359], [4.472, 8.603, 5.655], [4.43, 10.148, 2.763], [8.114, 2.035, 6.247], [0.553, 5.973, 3.672], [5.377, 1.494, 5.106], [1.786, 8.742, 7.539], [4.529, 4.931, 7.752], [0.294, 1.161, 7.916], [0.637, 3.165, 10.128], [6.017, 2.249, 8.172], [2.112, 6.463, 9.635], [2.273, 1.134, 5.823], [0.135, 3.192, 4.56], [4.38, 8.034, 9.02], [1.844, 9.038, 4.506], [9.41, 7.096, 0.676]], "Hf": [[6.779, 7.174, 6.944], [6.482, 9.543, 0.182], [3.172, 3.861, 4.84], [8.037, 4.596, 8.977], [3.219, 6.959, 2.764], [5.101, 5.782, 0.539], [8.571, 0.771, 2.949], [3.734, 1.06, 10.119], [1.466, 1.302, 2.313], [5.792, 5.729, 4.381], [5.558, 2.971, 2.153], [8.633, 4.138, 1.813], [1.146, 4.385, 7.16]], "O": [[10.373, 10.272, 1.869], [7.606, 2.511, 2.483], [10.161, 1.747, 3.603], [9.73, 4.977, 7.973], [6.006, 4.189, 8.512], [7.62, 0.865, 4.774], [0.72, 2.767, 8.394], [9.408, 0.801, 6.743], [5.123, 1.296, 3.353], [7.467, 5.096, 3.335], [8.496, 8.546, 0.232], [3.683, 5.802, 4.382], [2.032, 0.384, 4.238], [9.003, 3.428, 5.528], [3.987, 6.016, 9.043], [6.568, 4.338, 0.866], [2.61, 8.226, 8.954], [0.346, 7.122, 9.917], [1.433, 6.277, 7.818], [1.69, 0.236, 7.316], [9.593, 6.605, 4.811], [3.146, 4.206, 6.947], [7.389, 5.622, 5.831], [3.758, 1.984, 5.596], [5.372, 10.116, 5.385], [0.011, 9.228, 4.87], [5.073, 8.273, 7.383], [2.707, 8.649, 6.04], [0.393, 3.27, 1.516], [5.229, 6.435, 2.435], [6.786, 0.791, 9.077], [7.877, 8.821, 6.272], [9.789, 7.066, 2.354], [3.077, 0.195, 1.723], [1.46, 7.568, 3.702], [8.051, 2.659, 8.081], [5.81, 9.442, 1.965], [9.846, 0.573, 9.373], [1.242, 2.548, 5.832], [1.798, 5.508, 2.505], [9.847, 4.486, 3.454], [5.871, 7.528, 10.01], [3.706, 8.785, 3.758], [5.148, 3.735, 4.122], [8.13, 9.142, 3.486], [8.097, 0.577, 0.837], [0.011, 8.465, 7.522], [1.185, 4.804, 5.106], [5.163, 5.884, 6.467], [4.604, 9.682, 9.734], [6.32, 2.203, 6.416], [8.154, 6.728, 8.335], [3.979, 4.134, 1.317], [8.688, 5.553, 0.341], [5.983, 7.789, 4.93], [3.21, 6.883, 0.762], [1.904, 1.89, 0.269], [4.315, 2.042, 8.548], [8.979, 3.12, 10.257], [5.274, 1.611, 0.771], [2.359, 2.986, 3.145], [1.681, 4.666, 10.169]]}}, "run_times": ["melt and quench on the learned potential PET-MAD-S 1.6, 2 runs (99 atoms): 6,459 to 6,876 s each on 4 vCPUs (AMD EPYC).", "r²SCAN+rVV10 relaxation in VASP, 6 runs (96 to 104 atoms): 187 to 462 s each on 16 vCPUs (AMD EPYC, Intel Xeon).", "r²SCAN response to a field in VASP, 4 runs (96 to 104 atoms): 513 to 1,547 s each on 16 vCPUs (AMD EPYC, Intel Xeon).", "r²SCAN+rVV10 force constants in VASP, 4 runs (96 to 104 atoms): 486 to 797 s each on 16 vCPUs (AMD EPYC).", "r²SCAN+rVV10 elastic constants in VASP, 6 runs (96 to 104 atoms): 471 to 1,071 s each on 16 vCPUs (AMD EPYC, Intel Xeon).", "HSE06 levels in VASP, 4 runs (96 to 104 atoms): 98 to 213 s each on 16 vCPUs (AMD EPYC, Intel Xeon).", "r²SCAN optical spectrum in VASP, 4 runs (96 to 104 atoms): 380 to 978 s each on 16 vCPUs (AMD EPYC, Intel Xeon).", "melt and quench on the learned potential PET-MAD-S 1.6 (with VASP's single points, to correct its pressure), 4 runs (96 to 104 atoms): 5,615 to 7,244 s each on 4 vCPUs (AMD EPYC)."]}